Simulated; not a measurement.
{"formula": "NdSBr", "space_group": "P2_1/c", "property": "phonon spectrum", "method": {"name": "harmonic phonons by finite displacements in r²SCAN+rVV10", "program": "Our DFT code for the forces and phonopy 4.13 for the interpolation, with our own scripts for the force constants and sums", "known_error": "In our tests of r²SCAN on insulators without moments, the highest optical frequency at Γ, without any longitudinal shift, was typically 1.3% from the measured one (91 crystals) and the entropy at 298 K 1.2% (62), with nine in ten within about 6 and 4%, but one soft polar mode was 30% too low."}, "notes": ["The force constants are from frozen waves at 8 distinct wavevectors, on a superlattice that is at least 13 Å across.", "The LO–TO splitting is from Born charges and ε∞ found by perturbation theory in our DFT code with r²SCAN.", "The optical frequencies at Γ are without the shift of the longitudinal modes.", "The sums over the modes are given whether or not the crystal survives to each temperature, and leave out anharmonicity and thermal expansion.", "The sums also lack the part of the 4f electrons that are held in the core.", "An instability between the calculated wavevectors could be missed, as could a weak one to a uniform strain.", "The Debye temperature is that of a Debye spectrum with the same mean frequency, and can lie far from the usual one, which rests on the sound waves.", "The dispersion's lines are in the reciprocal axes of the conventional cell, and run from Γ up to the wave that doubles the primitive cell. A point with * is interpolated, which is least sure for the lowest branches, and can make a real mode imaginary. At ζ = 0 the longitudinal modes have their shift for that direction.", "Wavevectors q are in the reciprocal axes of the conventional cell.", "Our tests of these vibrations against measurement had no crystal with a partly filled 4f shell in the core.", "The remaining notes are on the crystal's structure and ground state.", "Nd is calculated as trivalent, with its 4f electrons held in the core, so their moment and levels are left out. Its PAW file is pslibrary's, regenerated with an added f projector that was set by agreement with VASP.", "The gap in r²SCAN+rVV10 is usually too narrow, but the 4f levels that are left out, above all Pr's and Tb's, can really lie inside a wide gap, and make the real one narrower still."], "values": {"has_imaginary_modes": false, "highest_frequency_cm-1": 343, "optical_frequencies_at_gamma_cm-1": [46, 59, 62, 76, 79, 82, 83, 86, 94, 98, 100, 104, 106, 108, 131, 135, 147, 148, 154, 157, 165, 197, 198, 204, 206, 221, 232, 234, 254, 285, 286, 322, 326], "highest_longitudinal_frequency_at_gamma_cm-1": 343, "frequencies_at_zone_boundary_cm-1": {"q = (1/2, 0, 0)": [29, 45, 45, 46, 47, 69, 73, 75, 77, 86, 88, 90, 97, 104, 104, 111, 111, 112, 133, 136, 157, 158, 159, 194, 196, 198, 205, 206, 220, 236, 237, 279, 284, 285, 320, 322], "q = (0, 0, 1/2)": [40, 40, 47, 47, 56, 56, 73, 73, 87, 87, 93, 93, 101, 101, 112, 112, 128, 128, 138, 138, 138, 138, 157, 157, 206, 206, 221, 221, 224, 224, 256, 256, 304, 304, 320, 320], "q = (1/2, 0, 1/2)": [42, 42, 58, 58, 62, 62, 71, 71, 83, 83, 93, 93, 104, 104, 114, 114, 121, 121, 124, 124, 140, 140, 168, 168, 204, 204, 224, 224, 230, 230, 256, 256, 303, 303, 308, 308], "q = (0, 1/2, 0)": [45, 45, 50, 50, 67, 67, 69, 69, 89, 89, 99, 99, 101, 101, 109, 109, 116, 116, 121, 121, 150, 150, 159, 159, 198, 198, 211, 211, 232, 232, 262, 262, 293, 293, 331, 331], "q = (0, 1/2, 1/2)": [48, 48, 60, 60, 64, 64, 73, 73, 77, 77, 94, 94, 101, 101, 103, 103, 124, 124, 130, 130, 152, 152, 154, 154, 214, 214, 217, 217, 250, 250, 259, 259, 298, 298, 303, 303], "q = (1/2, 1/2, 0)": [50, 50, 54, 54, 60, 60, 68, 68, 73, 73, 92, 92, 101, 101, 117, 117, 123, 123, 133, 133, 145, 145, 159, 159, 199, 199, 211, 211, 238, 238, 261, 261, 284, 284, 325, 325], "q = (1/2, 1/2, 1/2)": [50, 50, 60, 60, 60, 60, 68, 68, 74, 74, 78, 78, 99, 99, 100, 100, 138, 138, 141, 141, 154, 154, 157, 157, 213, 213, 220, 220, 247, 247, 258, 258, 297, 297, 297, 297]}, "dispersion_cm-1": {"(ζ, 0, 0)": {"ζ = 0": [0, 0, 0, 46, 59, 63, 76, 79, 82, 83, 86, 94, 98, 100, 104, 108, 111, 131, 135, 147, 148, 157, 164, 183, 197, 197, 204, 206, 221, 234, 237, 279, 285, 286, 322, 326], "ζ = 1/4*": [18, 28, 39, 49, 54, 58, 73, 80, 81, 82, 89, 89, 98, 99, 106, 110, 111, 128, 134, 138, 153, 158, 161, 189, 197, 197, 204, 206, 221, 235, 237, 279, 284, 286, 321, 324], "ζ = 1/2": [29, 45, 45, 46, 47, 69, 73, 75, 77, 86, 88, 90, 97, 104, 104, 111, 111, 112, 133, 136, 157, 158, 159, 194, 196, 198, 205, 206, 220, 236, 237, 279, 284, 285, 320, 322]}, "(0, ζ, 0)": {"ζ = 0": [0, 0, 0, 46, 60, 62, 76, 79, 82, 84, 86, 94, 98, 100, 106, 108, 109, 131, 141, 147, 148, 154, 157, 165, 197, 197, 204, 206, 221, 232, 254, 285, 286, 298, 322, 343], "ζ = 1/4*": [26, 28, 46, 52, 62, 62, 74, 75, 85, 87, 93, 93, 96, 101, 105, 106, 107, 131, 139, 141, 142, 152, 155, 165, 197, 201, 203, 212, 225, 234, 252, 279, 288, 297, 324, 339], "ζ = 1/2": [45, 45, 50, 50, 67, 67, 69, 69, 89, 89, 99, 99, 101, 101, 109, 109, 116, 116, 121, 121, 150, 150, 159, 159, 198, 198, 211, 211, 232, 232, 262, 262, 293, 293, 331, 331]}, "(0, 0, ζ)": {"ζ = 0": [0, 0, 0, 46, 59, 69, 76, 79, 82, 83, 86, 94, 98, 100, 104, 108, 110, 131, 135, 147, 148, 154, 157, 165, 197, 197, 204, 212, 221, 234, 242, 285, 286, 313, 322, 326], "ζ = 1/4*": [19, 26, 37, 55, 56, 67, 72, 75, 82, 86, 90, 96, 97, 104, 105, 110, 112, 131, 135, 143, 145, 153, 157, 158, 203, 204, 205, 216, 230, 231, 236, 277, 292, 315, 316, 325], "ζ = 1/2": [40, 40, 47, 47, 56, 56, 73, 73, 87, 87, 93, 93, 101, 101, 112, 112, 128, 128, 138, 138, 138, 138, 157, 157, 206, 206, 221, 221, 224, 224, 256, 256, 304, 304, 320, 320]}}, "density_of_states": {"bin_width_cm-1": 20, "percent_of_modes": [0, 2, 10, 12, 12, 10, 8, 9, 3, 1, 9, 7, 3, 3, 5, 4, 3]}, "mean_frequency_cm-1": 150, "mean_frequency_by_element_cm-1": {"Nd": 113, "S": 238, "Br": 98}, "debye_temperature_of_the_mean_frequency_K": 287, "widest_gap_cm-1": 0, "zero_point_energy_meV_per_atom": 27.9, "vibrational_free_energy_meV_per_atom": {"50 K": 27, "100 K": 21, "200 K": -2, "298 K": -36, "600 K": -184, "1000 K": -440}, "vibrational_entropy_J_per_K_mol_atoms": {"50 K": 5.7, "100 K": 15.0, "200 K": 28.8, "298 K": 38.0, "600 K": 54.9, "1000 K": 67.5}, "isochoric_heat_capacity_J_per_K_mol_atoms": {"50 K": 9.6, "100 K": 17.1, "200 K": 22.2, "298 K": 23.6, "600 K": 24.6, "1000 K": 24.8}, "isochoric_specific_heat_at_298_K_J_per_g_K": 0.276, "mean_on_site_force_constant_N_per_m": {"Nd": 133, "S": 115, "Br": 54}, "rms_displacement_along_one_axis_at_298_K_Å": {"Nd": 0.094, "S": 0.099, "Br": 0.131}, "rms_displacement_along_one_axis_at_0_K_Å": {"Nd": 0.036, "S": 0.052, "Br": 0.051}, "rms_displacement_by_axis_at_298_K_Å": {"Nd": {"a": 0.098, "b": 0.087, "c": 0.097}, "S": {"a": 0.114, "b": 0.088, "c": 0.093}, "Br": {"a": 0.121, "b": 0.128, "c": 0.149}}}, "structure": {"cell": {"a": 6.948, "b": 7.085, "c": 6.921, "beta": 99.15}, "sites": [["Nd", "4e", 0.1824, 0.036, 0.289], ["S", "4e", 0.0553, 0.7402, 0.5076], ["Br", "4e", 0.4137, 0.1126, 0.7154]], "relaxed_in": "r²SCAN+rVV10", "starting_structure": "a measured one from the Crystallography Open Database"}, "ground_state": {"method": "r²SCAN+rVV10", "program": "our DFT code", "energy_above_hull_meV_per_atom": 0, "magnetic_order_without_4f_moments": "none"}, "notes_on_the_results": {"notes": ["The zone's boundary is listed only where a wave doubles the cell. The softest mode there has 75% of its kinetic energy on Nd and 17% on S, and moves the atoms mostly along c.", "The spectrum has no gap wider than 6 cm⁻¹."]}, "run_times": {"this_property": ["Our DFT code, r²SCAN+rVV10 single point (12 atoms, 4×4×4 k-mesh): 26 s on 4 vCPUs (AMD EPYC).", "Our DFT code, r²SCAN+rVV10 single point, 81 runs: from 13 s (12 atoms, 4×4×4 k-mesh) to 40 s (24 atoms, 32 k-points) on 16 vCPUs (AMD EPYC), summing to 32 min.", "Our DFT code, r²SCAN DFPT permittivity and Born charges with their ground state (12 atoms, 48 k-points, 4×4×4 k-mesh for the field's response in a reduced basis, 240-point k-mesh for the sum of the electric susceptibility): 5.0 min on 4 vCPUs (Intel Xeon 6975P-C).", "phonopy, phonon spectrum and thermal properties from given force constants (12 atoms): 3 s on 4 vCPUs (AMD EPYC).", "phonopy, phonon density of states from given force constants (12 atoms): 2 s on 4 vCPUs (AMD EPYC).", "phonopy, phonon dispersion from given force constants (12 atoms): 1 s on 4 vCPUs (AMD EPYC).", "Together these used 8.9 vCPU-hours."]}}